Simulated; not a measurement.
{"formula": "CsRbCu2F8", "space_group": "I-4", "property": "Bader charges", "method": {"name": "r²SCAN, with Bader's analysis of the density", "program": "our DFT code", "known_error": "In our tests on over 100 crystals, our DFT code's and VASP's mean charges of an element differed by 0.01 e in the median, and by about 0.3 e at most, in perchlorates, where our DFT code's match a calculation with all the electrons."}, "notes": ["A Bader charge is not an oxidation state: in a salt it's usually smaller, and in an alloy it also counts how the atoms share the space.", "Our own script averages the atoms' charges, and gives any maximum of the density on a bond between two like atoms of a non-metal or metalloid to those atoms.", "The remaining notes are on the crystal's structure and ground state.", "In our tests on oxides and fluorides of Cu or Ag that is beyond divalent, the gap in r²SCAN was typically 45 to 65% narrower than HSE06's, which may itself be too wide."], "structure": {"cell": {"a": 6.037, "c": 10.808}, "sites": [["Cs", "2a", 0, 0, 0], ["Rb", "2c", 0, 0.5, 0.25], ["Cu", "2b", 0, 0, 0.5], ["Cu", "2d", 0, 0.5, 0.75], ["F", "8g", 0.0038, 0.2897, 0.4929], ["F", "8g", 0.0791, 0.7792, 0.7526]], "relaxed_in": "r²SCAN", "starting_structure": "a calculated one from the Alexandria database"}, "values": {"mean_charges_e": {"Cs": 0.94, "Rb": 0.93, "Cu": 1.57, "F": -0.63}, "mean_basin_volumes_Å3": {"Cs": 33.7, "Rb": 25.4, "Cu": 9.9, "F": 14.8}}, "ground_state": {"method": "r²SCAN", "program": "our DFT code", "energy_above_hull_meV_per_atom": 57, "magnetic_order": "none"}, "run_times": {"this_property": ["Our DFT code, r²SCAN single point with Bader charges (12 atoms, 200 k-points): 31 s on 4 vCPUs (Intel Xeon)."]}}